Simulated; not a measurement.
{"formula": "TaCuAu", "space_group": "P-6m2", "property": "relaxed structure and formation energy", "method": {"name": "r²SCAN", "program": "our DFT code", "known_error": "On alloys and other crystals with few anions or none in our tests, it missed measured formation enthalpies by 0.05 eV per atom and volumes by 1.5% on average. Its competing phases and elements may have used any of our builds. Put on one zero, their energies agreed within 0.13 meV per atom in nine of ten, but about one magnetic run in fifty ended in another state."}, "notes": ["A learned potential took the relaxation's first steps, and DFT finished it. No distortion of lower symmetry was looked for, except any that an order of spins or orbitals brings, so the crystal may be unstable against one.", "The values with spin–orbit coupling rest on a further run, with no atom moved. All the others leave it out. In our tests on six compounds, our DFT code and VASP differed by 0.01 eV per atom on average in the coupling's effect on the formation energy.", "The hull is built from a list of measured and predicted phases of these elements, in the same method. Most of those were relaxed by a learned potential and then loosely by DFT, which in a few left the potential's cell as it was.", "In our tests the cohesive energies of 22 transition metals missed by 0.4 eV per atom on average, and a compound carries its elements' errors in proportion.", "The states at the Fermi level are averaged over about 0.1 eV.", "The formation energy is relative to bcc Ta, fcc Cu and fcc Au.", "Our list of phases has no other structure of this formula, so none was compared."], "structure": {"cell": {"a": 4.434, "c": 2.706}, "sites": [["Ta", "1a", 0, 0, 0], ["Cu", "1d", "1/3", "2/3", 0.5], ["Au", "1f", "2/3", "1/3", 0.5]], "relaxed_in": "r²SCAN", "before_relaxation": {"source": "a calculated one from the Alexandria database", "space_group": "P-6m2", "cell": {"a": 4.474, "c": 2.743}, "sites": [["Ta", "1a", 0, 0, 0], ["Cu", "1d", "1/3", "2/3", 0.5], ["Au", "1f", "2/3", "1/3", 0.5]]}}, "values": {"formation_energy_eV_per_atom": -0.028, "energy_above_hull_meV_per_atom": 85, "cohesive_energy_eV_per_atom": 5.12, "band_gap_eV": 0.0, "states_at_fermi_level_per_eV_per_atom": 0.3, "unenhanced_sommerfeld_coefficient_mJ_per_K2_per_mol_of_atoms": 0.72, "density_g_per_cm3": 15.91, "volume_Å3_per_atom": 15.35, "magnetic_order": "none", "formation_energy_with_spin_orbit_eV_per_atom": -0.056, "band_gap_with_spin_orbit_eV": 0.0, "states_at_fermi_level_with_spin_orbit_per_eV_per_atom": 0.32, "dimensions_of_bonding": 3, "is_polar": false, "nearest_neighbours_Å": {"Cu–Au": 2.56, "Ta–Ta": 2.71}, "neighbours": {"Ta": "2 Ta at 2.71 Å, 6 Cu at 2.90 Å and 6 Au at 2.90 Å", "Cu": "3 Au at 2.56 Å, 2 Cu at 2.71 Å and 6 Ta at 2.90 Å", "Au": "3 Cu at 2.56 Å, 2 Au at 2.71 Å and 6 Ta at 2.90 Å"}, "lowest_mixture_of_other_formulas": [{"formula": "Ta3Au2", "space_group": "I4/mmm", "share_of_atoms": 0.556, "formation_energy_eV_per_atom": -0.172, "structure_is_by_analogy": true}, {"formula": "Cu3Au", "space_group": "Pm-3m", "share_of_atoms": 0.444, "formation_energy_eV_per_atom": -0.041, "structure_is_from": "the Materials Project"}], "energy_above_that_mixture_meV_per_atom": 85}, "notes_on_the_results": {"notes": ["No lower state came from starting with parallel spins."]}, "run_times": {"relaxation_and_ground_state": ["The learned potential PET-MAD, first guess at the structure, which DFT may not use (3 atoms): 8 s on 4 vCPUs (AMD EPYC).", "Our DFT code, r²SCAN single point, 4 runs (3 atoms): from 5 s (832 k-points, light settings) to 9 s (832 k-points, spin-polarised, light settings) on 4 vCPUs, summing to 30 s.", "Our DFT code, r²SCAN relaxation, 2 runs (3 atoms): 10 s (1,134 k-points, 6 steps) and 28 s (5,400 k-points, 7 steps) on 4 vCPUs.", "Our DFT code, r²SCAN single point with band energies (3 atoms, 1,215 k-points, bands at 363 k-points): 18 s on 4 vCPUs (Intel Xeon).", "Our DFT code, r²SCAN single point with density of states (3 atoms, 3,549 k-points): 13 s on 4 vCPUs (Intel Xeon).", "Our DFT code, r²SCAN+SOC single point with density of states (3 atoms, 3,549 k-points): 16 s on 16 vCPUs (AMD EPYC).", "Together these used 11 vCPU-minutes."]}}